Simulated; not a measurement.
{"formula": "C11H9N5O6", "space_group": "P-1", "property": "spin–orbit splittings at the band edges", "method": {"name": "r²SCAN with spin–orbit coupling", "program": "dft", "known_error": "In our tests on 11 semiconductors with no atom heavier than tellurium, r²SCAN's split-off energies were typically 5% under the measured ones (in Carrier and Wei, arXiv:cond-mat/0403409), while its gaps are usually too narrow, and its spin splittings have had only one test against measurement (Sakano et al., arXiv:1205.3005)."}, "notes": ["The bands, and so the gap, were made self-consistent with spin–orbit coupling, with no atom moved.", "The crystal has an inversion, which with time reversal keeps every level twofold, so no band's spins are split.", "Coordinates of k are in the reciprocal axes of the conventional cell."], "caution": "The crystal's structure or ground state is in some doubt; see the notes after the results.", "structure": {"cell": {"a": 7.425, "b": 8.884, "c": 9.396, "alpha": 84.32, "beta": 83.32, "gamma": 75.08}, "sites": [["C", "2i", 0.0094, 0.0203, 0.2379], ["C", "2i", 0.0256, 0.8615, 0.2369], ["C", "2i", 0.0823, 0.2028, 0.6558], ["C", "2i", 0.1081, 0.8868, 0.6616], ["C", "2i", 0.202, 0.1148, 0.5533], ["C", "2i", 0.2153, 0.9557, 0.5565], ["C", "2i", 0.278, 0.5255, 0.9477], ["C", "2i", 0.3384, 0.8597, 0.4418], ["C", "2i", 0.3787, 0.4173, 0.8469], ["C", "2i", 0.4286, 0.7107, 0.8458], ["C", "2i", 0.4779, 0.3866, 0.258], ["H", "2i", 0.1191, 0.7924, 0.1566], ["H", "2i", 0.1148, 0.7635, 0.6629], ["H", "2i", 0.1784, 0.49, 0.0294], ["H", "2i", 0.283, 0.1682, 0.4698], ["H", "2i", 0.2885, 0.2314, 0.9359], ["H", "2i", 0.3801, 0.3567, 0.3436], ["H", "2i", 0.4483, 0.1928, 0.7812], ["H", "2i", 0.4384, 0.6073, 0.3403], ["H", "2i", 0.4498, 0.8265, 0.8482], ["O", "2i", 0.0473, 0.5515, 0.2644], ["O", "2i", 0.1289, 0.227, 0.1407], ["O", "2i", 0.1757, 0.424, 0.563], ["O", "2i", 0.2092, 0.0141, 0.0301], ["O", "2i", 0.3522, 0.7146, 0.4592], ["O", "2i", 0.4128, 0.9311, 0.3391], ["N", "2i", 0.069, 0.3706, 0.6509], ["N", "2i", 0.1239, 0.0917, 0.1289], ["N", "2i", 0.3037, 0.666, 0.9472], ["N", "2i", 0.3629, 0.2718, 0.8502], ["N", "2i", 0.4945, 0.4695, 0.7435]], "relaxed_in": "r²SCAN+rVV10", "starting_structure": "a measured one from the Crystallography Open Database"}, "values": {"r²SCAN_gap_without_the_coupling_eV": 1.92, "r²SCAN_gap_with_the_coupling_eV": 1.92, "valence_top_at": "zone-boundary point k = (0.5, 0.5, 0.5)", "conduction_bottom_at": "near k = (0.25, 0.46, 0)", "valence_spin_splitting_meV": 0, "valence_spin_splitting_coefficient_α_eV_Å": 0, "conduction_spin_splitting_meV": 0, "conduction_spin_splitting_coefficient_α_eV_Å": 0}, "ground_state": {"method": "r²SCAN+rVV10", "program": "dft", "energy_above_hull_meV_per_atom": 402, "magnetic_order": "none"}, "notes_on_the_results": {"notes": ["Without the coupling, neither edge is a threefold level that lies clear of the other bands, so no split-off energy is given.", "The remaining notes are on the crystal's structure and ground state.", "Its volume ends 5% smaller than in the measured structure from which it began. The calculation leaves out thermal and zero-point expansion.", "In our tests on crystals of molecules, so narrow a gap in r²SCAN+rVV10 was typically 25 to 40% narrower than HSE06's, which may itself be too narrow."]}, "run_times": {"this_property": ["r²SCAN single point, 2 runs (62 atoms): 8 s (3×3×3 k-mesh) and 44 s (72 k-points) on 16 vCPUs.", "r²SCAN single point with band energies, 3 runs (62 atoms, 3×3×3 k-mesh): from 19 s (bands at 77 k-points) to 31 s (bands at 30 k-points) on 16 vCPUs, summing to 69 s.", "r²SCAN+SOC single point with band energies (62 atoms, 3×3×3 k-mesh, with a search for the band edges over many further k-points): 23 s on 16 vCPUs (AMD EPYC).", "Together these used 38 vCPU-minutes."]}}